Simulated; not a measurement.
{"formula": "IrH2F6", "space_group": "P2_1/c", "property": "altermagnetism and spin splitting", "method": {"name": "r²SCAN+rVV10", "program": "dft", "known_error": "Its classing of a given order agreed with a second analysis for all 137 antiferromagnets in our tests, and r²SCAN overstated the largest splitting by 40% in the one metal that we set against photoemission (Yang et al., arXiv:2405.12575)."}, "notes": ["These values belong to the calculated collinear order, which may well not be the real one, and another order would have others.", "The remaining notes are on the crystal's structure and ground state.", "Without a U, the gap in r²SCAN+rVV10 of a compound with moments on an open d shell can be several times too narrow.", "The magnetic orders were compared without spin–orbit coupling, which is strong on Ir, and can change which is lowest.", "r²SCAN+rVV10 can choose the wrong magnetic order, or give one to a crystal that really has none."], "caution": "Some of these results are doubtful; see the notes after them.", "values": {"is_altermagnet": true, "largest_spin_moment_within_a_sphere_μB": 0.46, "wave_type": "d", "mean_splitting_in_the_top_1_eV_of_filled_states_eV": 0.005, "mean_splitting_in_the_bottom_1_eV_of_empty_states_eV": 0.006, "largest_splitting_in_those_filled_states_eV": 0.021, "is_clearly_below_other_sorts_of_order": false, "best_other_order_less_best_altermagnet_meV_per_magnetic_atom": 0.3}, "structure": {"cell": {"a": 4.502, "b": 4.922, "c": 9.52, "beta": 114.36}, "sites": [["Ir", "2a", 0, 0, 0], ["H", "4e", 0.4406, 0.247, 0.9087], ["F", "4e", 0.0463, 0.6798, 0.3346], ["F", "4e", 0.2713, 0.2045, 0.4817], ["F", "4e", 0.4016, 0.6947, 0.6448]], "relaxed_in": "r²SCAN+rVV10", "starting_structure": "a calculated one from the Alexandria database"}, "ground_state": {"method": "r²SCAN+rVV10", "program": "dft", "energy_above_hull_meV_per_atom": 30, "magnetic_order": "antiferromagnetic", "kind_of_order_is_decided_in_this_method": false}, "notes_on_the_results": {"notes": ["In the calculated order, spins are parallel out to 4.92 Å, and opposed in all of the Ir–Ir pairs at 5.36 Å and in all at 5.59 Å. The real crystal's pattern can be another.", "It is an altermagnet, of d-wave type. No translation or inversion takes one spin's atoms to the other's, but a twofold screw rotation does. So the two spins' bands are split, with a sign that changes across two surfaces through Γ. Of the orders that were searched, the best that isn't an altermagnet lies within 1 meV per Ir of it, which is too close to rank. That compares the best order of each sort on the structure and k-points of the search's rougher runs, and so leaves out what each gains by relaxing. An order that alternates from cell to cell is no altermagnet. For each of the 7 distinct ways to double the cell, the one that is most like this order was also run, with no atom moved from this order's own relaxed structure. The lowest of those, which alternates across the (001) planes, lies within 1 meV per Ir of it, which is too close to rank. The energy that is given for the best other order counts the lowest of the doubled cells too.", "The splittings leave out spin–orbit coupling, and are between each band and the same band of the other spin at its k-point. A mean splitting is over a mesh of 1,009 k-points that is skewed to keep off the planes where symmetry allows no splitting. The largest splitting found in the top 1 eV of the filled states is 0.021 eV, between −0.96 and −0.94 eV from the valence top, at a point near k = (0.33, 0.25, −0.67). Bands are paired in order of energy, which understates a splitting where they cross. Here k is in the reciprocal axes of the conventional cell. Spin–orbit coupling can quench or turn the moments of Ir, so the real order is unsure.", "The remaining notes are on the crystal's structure and ground state.", "The magnetic order is undecided, since the lowest states are too close to rank with confidence.", "The gap depends on the order: in r²SCAN+rVV10 and on the same k-points, another state, with a net moment of 1.0 μB per formula unit, has a gap that is 0.15 eV narrower."]}, "run_times": {"this_property": ["r²SCAN+rVV10 single point with band energies (18 atoms, 192 k-points, bands at 504 k-points, spin-polarised): 49 s on 16 vCPUs (Intel Xeon).", "r²SCAN+rVV10 single point, 8 runs (spin-polarised): from 10 s to 58 s (both of those: 36 atoms, 64 k-points) on 16 vCPUs, summing to 3.4 min.", "Together these used 67 vCPU-minutes."]}}